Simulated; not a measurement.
{"formula": "Pt2TiAl", "space_group": "Pmmm", "property": "magnetic moments under pressure", "method": {"name": "r²SCAN, from cells of slightly less and more volume with the shape and atoms relaxed, at 0 K", "program": "dft", "known_error": "In our tests of r²SCAN on three strongly magnetic metals, the net moment's fall with pressure was within 12% of the measured one in two of them, but three times too small in YFe₂, and in 29 crystals whose d ln m/d ln V was 1 or more, another meta-GGA found no magnetic order in half, and typically differed by a factor of two in the rest."}, "notes": ["The values leave out spin–orbit coupling.", "The remaining notes are on the crystal's structure and ground state.", "r²SCAN can give a metal moments that are too large, or that the real one lacks, and can choose the wrong order."], "caution": "Some of these results are doubtful; see the notes after them.", "values": {"log_moment_slope_with_log_volume": null, "hydrostatic_bulk_modulus_GPa": 198}, "structure": {"cell": {"a": 3.067, "b": 5.627, "c": 6.923}, "sites": [["Pt", "2q", 0, 0, 0.2696], ["Pt", "2r", 0, 0.5, 0.2721], ["Ti", "2o", 0.5, 0.2546, 0], ["Al", "2p", 0.5, 0.2487, 0.5]], "relaxed_in": "r²SCAN", "starting_structure": "a calculated one, made by putting other elements into a structure from the Materials Project or the Crystallography Open Database and relaxing it with the learned potential PET-OMat"}, "ground_state": {"method": "r²SCAN", "program": "dft", "energy_above_hull_meV_per_atom": 15, "magnetic_order": "antiferromagnetic"}, "notes_on_the_results": {"notes": ["With 2% less and more volume (steps of 0.02 in ln V), and the shape and atoms relaxed, in the same magnetic order, the pressure changes by +4.16 and −3.78 GPa, which is a bulk modulus of 198 GPa. Each 1% of volume changes a by 0.65%, b by 0.22% and c by 0.12%.", "The integral of the spin density's size, which is 0.19 μB per atom, changes by +0.80% when squeezed and by −1.86% when stretched. Those make no single slope, as where the spin state changes. The squeezed side alone gives a d ln m/d ln V of −0.40 and the stretched side −0.93, and neither counts as a result.", "The remaining notes are on the crystal's structure and ground state.", "The crystal's relaxation began in space group P4/mmm with 4 atoms in the primitive cell, and didn't keep that symmetry.", "Another structure of this formula, one built by analogy with a form of TiPt₂Zn, in space group Pmmn, lies 11 meV per atom below the crystal.", "Against the structure on which the magnetic orders were first compared, the lowest one's relaxation strains the crystal by up to 5.9%."]}, "run_times": {"this_property": ["r²SCAN relaxation in a fixed cell, 8 runs (16 atoms, 384 k-points, spin-polarised): from 54 s to 2.2 min (both of those: 3 steps) on 16 vCPUs (Intel Xeon), summing to 12 min."]}}